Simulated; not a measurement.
{"formula": "C15H15N3O5Zn", "space_group": "P-1", "property": "Bader charges", "method": {"name": "r²SCAN+rVV10, with Bader's analysis of the density", "program": "our DFT code", "known_error": "In our tests on over 100 crystals, our DFT code's and VASP's mean charges of an element differed by 0.01 e in the median, and by about 0.3 e at most, in perchlorates, where our DFT code's match a calculation with all the electrons."}, "notes": ["Sites are numbered by element in the order of the structure's list, and are given only where an element's atoms differ by 0.05 e or more.", "A Bader charge is not an oxidation state: in a salt it's usually smaller, and in an alloy it also counts how the atoms share the space.", "Our own script averages the atoms' charges, and gives any maximum of the density on a bond between two like atoms of a non-metal or metalloid to those atoms.", "The remaining notes are on the crystal's structure and ground state.", "The gap in r²SCAN+rVV10 is typically 20 to 30% too narrow, by our tests."], "caution": "The crystal's structure or ground state is in some doubt; see the notes after the results.", "values": {"mean_charges_e": {"N": -1.34, "H": 0.11, "Zn": 1.37, "C": 0.49, "O": -1.27}, "charges_of_unlike_sites_e": {"H1": 0.06, "H2": 0.08, "H3": 0.1, "H4": 0.12, "H5": 0.02, "H6": 0.09, "H7": 0.04, "H8": 0.12, "H9": 0.05, "H10": 0.07, "H11": 0.51, "H12": 0.05, "H13": 0.14, "H14": 0.15, "H15": 0.05, "C1": 0.54, "C2": -0.01, "C3": 0.57, "C4": 0.51, "C5": -0.04, "C6": -0.03, "C7": -0.02, "C8": 1.71, "C9": 1.71, "C10": -0.06, "C11": 1.52, "C12": 0.58, "C13": -0.04, "C14": -0.01, "C15": 0.39, "O1": -1.3, "O2": -1.27, "O3": -1.26, "O4": -1.29, "O5": -1.22}, "mean_basin_volumes_Å3": {"N": 13.0, "H": 5.8, "Zn": 10.2, "C": 9.0, "O": 16.3}}, "structure": {"cell": {"a": 7.419, "b": 8.636, "c": 11.591, "alpha": 85.49, "beta": 76.24, "gamma": 84.93}, "sites": [["N", "2i", 0.0109, 0.4918, 0.238], ["N", "2i", 0.2265, 0.7062, 0.4087], ["N", "2i", 0.4382, 0.3732, 0.867], ["H", "2i", 0.0262, 0.8142, 0.0556], ["H", "2i", 0.0451, 0.8979, 0.455], ["H", "2i", 0.1371, 0.2953, 0.7446], ["H", "2i", 0.1706, 0.2853, 0.205], ["H", "2i", 0.128, 0.952, 0.8488], ["H", "2i", 0.1545, 0.0479, 0.2634], ["H", "2i", 0.3196, 1.0198, 0.7429], ["H", "2i", 0.2643, 0.6454, 0.9249], ["H", "2i", 0.2881, 0.0704, 0.5511], ["H", "2i", 0.3601, 0.892, 0.8631], ["H", "2i", 0.4019, 0.4814, 0.8333], ["H", "2i", 0.4056, 0.1116, 0.4031], ["H", "2i", 0.4185, 0.525, 0.3482], ["H", "2i", 0.405, 0.9268, 0.1053], ["H", "2i", 0.4964, 0.169, 0.522], ["Zn", "2i", 0.1223, 0.6072, 0.5851], ["C", "2i", 0.0299, 0.3638, 0.8037], ["C", "2i", 0.0602, 0.6953, 0.0849], ["C", "2i", 0.139, 0.4006, 0.1681], ["C", "2i", 0.1541, 0.8497, 0.3847], ["C", "2i", 0.1926, 0.6005, 0.0121], ["C", "2i", 0.2308, 0.448, 0.0531], ["C", "2i", 0.2165, 0.9318, 0.2775], ["C", "2i", 0.2542, 0.307, 0.4915], ["C", "2i", 0.2679, 0.7833, 0.7266], ["C", "2i", 0.2704, 0.919, 0.8012], ["C", "2i", 0.3616, 0.3292, 0.9828], ["C", "2i", 0.3606, 0.6398, 0.3259], ["C", "2i", 0.3711, 0.1561, 0.4916], ["C", "2i", 0.3555, 0.8645, 0.1896], ["C", "2i", 0.4281, 0.7135, 0.2135], ["O", "2i", 0.1401, 0.3221, 0.4261], ["O", "2i", 0.16, 0.8036, 0.655], ["O", "2i", 0.276, 0.4084, 0.5594], ["O", "2i", 0.3657, 0.6602, 0.7375], ["O", "2i", 0.3931, 0.1999, 0.029]], "relaxed_in": "r²SCAN+rVV10", "starting_structure": "a measured one from the Crystallography Open Database"}, "ground_state": {"method": "r²SCAN+rVV10", "program": "our DFT code", "energy_above_hull_meV_per_atom": 171, "magnetic_order": "none"}, "notes_on_the_results": {"notes": ["The remaining notes are on the crystal's structure and ground state.", "The crystal's relaxation moved far from the starting structure.", "Its volume ends 7% smaller and its cell's a ends 7% shorter than in the measured structure from which it began. The calculation leaves out thermal and zero-point expansion."]}, "run_times": {"this_property": ["Our DFT code, r²SCAN+rVV10 single point with Bader charges (78 atoms, 60 k-points): 49 s on 16 vCPUs (AMD EPYC)."]}}